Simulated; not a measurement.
{"formula": "GdCu2", "space_group": "Imma", "property": "magnetic ground state among collinear orders", "method": {"name": "r²SCAN", "program": "dft", "known_error": "On compounds whose moments are Gd's in our tests, it told rightly whether a magnet has a net moment or is an antiferromagnet in 74 of 88, and gave a net moment to 14 of the 68 antiferromagnets."}, "notes": ["The moments are spins alone, and a site's is that within a sphere whose radius is about 0.4 of its atom's shortest bond.", "r²SCAN can choose the wrong magnetic order in a metal."], "caution": "Some of these results are doubtful; see the notes after them.", "structure": {"cell": {"a": 4.305, "b": 6.878, "c": 7.269}, "sites": [["Gd", "4e", 0, 0.25, 0.0434], ["Cu", "8h", 0, 0.0547, 0.6652]], "relaxed_in": "r²SCAN", "starting_structure": "a calculated one from the Materials Project"}, "values": {"magnetic_order": "antiferromagnetic", "kind_of_order_is_decided_in_this_method": true, "net_moment_μB_per_formula_unit": 0.0, "site_moments_μB": {"Gd": [7.13, -7.13]}, "list_of_orders": [{"order": "the ground state's order (spins opposed in all of the Gd–Gd pairs at 3.50 Å, half at 3.70 Å and none at 7.27 Å)", "energy_meV_per_magnetic_atom": -7.6}, {"order": "spins opposed in all of the Gd–Gd pairs at 3.50 Å, half at 3.70 Å and all at 7.27 Å", "energy_meV_per_magnetic_atom": -0.3}, {"order": "parallel spins", "energy_meV_per_magnetic_atom": 0}, {"order": "spins opposed in none of the Gd–Gd pairs at 3.50 Å, half at 3.70 Å and none at 7.27 Å", "energy_meV_per_magnetic_atom": 1.5}]}, "measured": ["The measured magnetic order is antiferromagnetic, in a 120° pattern, at 2 K, by neutron diffraction, on a single crystal (Karube et al., arXiv:2409.17478, 2024).", "A real order can be non-collinear, or repeat over a longer distance than any of the few arrangements that are calculated."], "ground_state": {"method": "r²SCAN", "program": "dft", "energy_above_hull_meV_per_atom": 0}, "notes_on_the_results": {"notes": ["By their coarse meshes of k-points, the list's energies can be several meV off.", "Learned potentials relaxed some other structures of this formula and put them higher, and DFT didn't calculate them, so one may still be lower.", "Spins are opposed in all of the Gd–Gd pairs at 3.50 Å and in half at 3.70 Å. The spins form (120) layers 1.3 Å apart, two up and two down.", "This is the lowest state found from 11 collinear starts. The list's distances and energies, per Gd, are from rougher runs with fewer k-points, on the structure relaxed from parallel spins. With the full k-points, and relaxed only where that promised a gain, this state lies 6.2 meV per Gd below parallel spins. The list leaves out further states, from +2.4 up."]}}